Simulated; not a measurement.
{"material": "Bi(0001) on MoN-ended MoN(11−20) (δ-MoN structure)", "family": "metal films on conducting carbides and nitrides", "design": {"metal": "Bi(0001)", "substrate": "MoN(11-20):MoN"}, "interface": "Bi(0001) on MoN-ended MoN(11−20) (δ-MoN structure)", "metal_structure": "α-arsenic", "model": "A clean film on a clean face, at 0 K. It is strained to a common cell with at least six of its atoms to a layer, and never to a smaller one or a multiple of that, even where the two lattices match, so it usually meets the face at many different sites. The work of adhesion is the work to part them, or twice the metal's surface energy if that is less. The contact angle follows from it by the Young–Dupré equation.", "method": "r²SCAN+rVV10 with PAW at 450 eV, in the DFT code. The learned potential PET-MAD searched for the face's reconstruction and the film's placing, and DFT relaxed the lowest that it found, with the ceramic's lower half held and the film's outer layers rigid. There is no dipole correction. The metal's surface energy is for the film's own strain, by r²SCAN+rVV10, with its own PAW datasets and a smooth cutoff centred on 330 eV. The crystal was strained in the plane as the film is, and its planes' spacing was relaxed. A slab of eight such planes, with one cell in the plane and so no room to reconstruct, was relaxed along its normal, and counted from that crystal. Left free, its planes had moved sideways by under 0.5 Å. With no strain that method gives 0.31 J/m², against 0.31 at 450 eV in the DFT code. Each material's crystal, the ceramic's surface energy and an insulator's band edges were calculated once beforehand, and aren't among this design's timed runs. The crystals and edges are from the DFT code, and a surface energy whose method isn't given above is from the DFT code.", "check_against_measurements": {"summary": "The work of adhesion was compared with published wetting, mostly read at second hand (Samsonov 1980, Xiao 1996, Nicholas 1998, Frage 2002, and others). Nearly all is of liquid drops, whose works were divided by 0.78, the median ratio of the liquids' measured tensions to the calculated surface energies. Only six pairs on these crystals were scored, too few for a verdict. Changes between Ag, Cu, Co and Ni on TiN were 0.89 J/m² off, against 1.68 for predicting none. The one change of substrate was 2.7 J/m² off, against a single doubtful angle for Co on ZrN, so the least change is supported only for a change of metal. On TiN and TiC, Ag, Cu, Co and Sn came out 0.5 to 1.2 J/m² too high. Pairs that reacted in the laboratory or were disputed were left out, though some are allowed here, such as Co on TiC. The angle was not scored, and the height is unchecked. Those six are all on the rock salt structure. Two that were found later, Cu on Mo₂C and Ag on Ti₂SnC, were missed by 0.1 and 0.2 J/m². The second was calculated to wet fully, so its value is just twice silver's surface energy. The other structures are unchecked, as are films of Sb, Bi and compounds.", "properties": {"work of adhesion": {"bar": "missed, with an error in a change of 1.30 J/m² where at most 0.45 was allowed, on 4 independent changes where 8 were needed", "least_change_taken_as_resolved": "1.5 J/m²"}}}, "warnings": ["This face's ending names its highest atoms, or an ionic crystal's highest cation, which needn't make up its whole outer plane.", "There is no spin–orbit coupling, which weakens the bonds of metallic bismuth, and lowers the conduction edge of a compound of lead or bismuth."], "caution": "Some of these results are doubtful; see the notes after them.", "work_of_adhesion_J_per_m2": 0.47, "work_to_part_J_per_m2": 1.18, "work_to_part_before_sides_relax_J_per_m2": 1.32, "work_to_part_by_PET_MAD_J_per_m2": 0.77, "given_back_as_sides_relax_J_per_m2": {"film": 0.07, "ceramic": 0.08}, "contact_angle_degrees": 0, "metal_surface_energy_J_per_m2": 0.23, "ceramic_surface_energy_mean_of_both_faces_J_per_m2": 2.89, "first_layer_above_highest_ceramic_atom_angstrom": 2.44, "first_layer_to_nearest_ceramic_atom": {"Bi–Mo": {"least_angstrom": 2.84, "mean_angstrom": 3.01, "film_atoms": 7, "film_atoms_near_the_least": 6, "near_means_within_angstrom": 0.35}, "Bi–N": {"least_angstrom": 2.9, "mean_angstrom": 3.21, "film_atoms": 7, "film_atoms_near_the_least": 3, "near_means_within_angstrom": 0.35}}, "in_the_top_angstrom_of_a_cell_of_the_bare_face": "4 N and 4 Mo", "area_angstrom2": 111.6, "film_principal_strains": [-0.0429, -0.0586], "angle_as_laid_between_film_shortest_in_plane_bond_and_face_shortest_repeat_degrees": 19.4, "k_mesh": [3, 3, 1], "crystals": ["MoN is indexed in P63mc, with a = 5.723 Å, c = 5.630 Å, as DFT relaxed it. It started from the Crystallography Open Database's entry 1532798, which PET-MAD relaxed first.", "Bi is indexed in R-3m, with a = 4.521 Å, c = 12.034 Å, as DFT relaxed it. It started from the Crystallography Open Database's entry 9009658, which PET-MAD relaxed first."], "structure_relaxed_by_PET_MAD": {"cell_angstrom": [[0.0, -11.26, 0.0], [9.913, -5.63, 0.0], [0.0, 0.0, 32.151]], "elements": ["Mo", "Mo", "Mo", "Mo", "N", "N", "N", "N", "N", "N", "N", "N", "Mo", "Mo", "Mo", "Mo", "Mo", "Mo", "N", "N", "N", "N", "N", "N", "Mo", "Mo", "Mo", "Mo", "N", "N", "Mo", "Mo", "Mo", "Mo", "Mo", "Mo", "N", "N", "N", "N", "N", "N", "N", "N", "Mo", "Mo", "Mo", "Mo", "N", "N", "N", "N", "N", "N", "Mo", "Mo", "Mo", "Mo", "Mo", "Mo", "Mo", "Mo", "N", "N", "Mo", "Mo", "Mo", "Mo", "N", "N", "N", "N", "N", "N", "N", "N", "Mo", "Mo", "Mo", "Mo", "N", "N", "N", "N", "Mo", "Mo", "N", "N", "Mo", "Mo", "Mo", "Mo", "Mo", "Mo", "N", "N", "Bi", "Bi", "Bi", "Bi", "Bi", "Bi", "Bi", "Bi", "Bi", "Bi", "Bi", "Bi", "Bi", "Bi", "Bi", "Bi", "Bi", "Bi", "Bi", "Bi", "Bi", "Bi", "Bi", "Bi", "Bi", "Bi", "Bi", "Bi", "Bi", "Bi", "Bi", "Bi", "Bi", "Bi", "Bi", "Bi", "Bi", "Bi", "Bi", "Bi", "Bi", "Bi"], "positions_angstrom": [[2.439, -8.408, 6.731], [2.439, -2.779, 6.731], [7.474, -5.592, 6.731], [7.474, -11.222, 6.731], [5.965, -9.908, 6.703], [5.965, -4.278, 6.703], [3.948, -7.094, 6.704], [3.948, -12.724, 6.704], [7.589, -6.967, 5.5], [7.589, -12.597, 5.5], [2.324, -9.783, 5.5], [2.324, -4.153, 5.5], [2.497, -5.601, 6.699], [2.497, -11.231, 6.699], [7.417, -8.415, 6.699], [7.417, -14.045, 6.699], [5.124, -8.526, 7.994], [5.124, -14.155, 7.994], [3.274, -9.75, 8.051], [3.274, -4.12, 8.051], [6.64, -6.935, 8.051], [6.64, -12.564, 8.051], [0.992, -7.015, 6.776], [0.992, -1.385, 6.776], [0.04, -5.629, 8.04], [0.04, -11.259, 8.04], [9.874, -8.443, 8.04], [9.874, -14.073, 8.04], [8.922, -9.83, 6.777], [8.922, -15.46, 6.777], [4.79, -5.71, 7.994], [4.79, -11.34, 7.994], [7.367, -8.454, 9.38], [7.367, -14.084, 9.38], [2.546, -5.639, 9.38], [2.546, -11.269, 9.38], [0.826, -9.899, 9.497], [0.826, -4.269, 9.497], [9.088, -7.084, 9.497], [9.088, -12.714, 9.497], [4.131, -7.084, 9.498], [4.131, -12.714, 9.498], [5.782, -9.899, 9.498], [5.782, -4.269, 9.498], [7.503, -5.639, 9.615], [7.503, -11.269, 9.615], [2.41, -8.454, 9.615], [2.41, -2.824, 9.615], [8.252, -9.733, 10.906], [8.253, -15.367, 10.901], [1.667, -6.919, 10.906], [1.664, -1.287, 10.905], [6.627, -7.084, 10.904], [6.629, -12.713, 10.904], [0.116, -8.435, 10.891], [0.118, -2.804, 10.887], [4.957, -11.283, 10.859], [4.948, -5.655, 10.876], [4.963, -8.47, 10.886], [4.963, -14.096, 10.885], [9.798, -5.622, 10.869], [9.801, -11.25, 10.879], [3.292, -9.905, 10.901], [3.289, -4.27, 10.902], [2.426, -8.443, 12.343], [2.423, -2.806, 12.325], [7.496, -5.625, 12.339], [7.49, -11.261, 12.343], [5.811, -9.895, 12.338], [5.813, -4.257, 12.334], [4.101, -7.078, 12.337], [4.108, -12.696, 12.332], [9.076, -7.082, 12.349], [9.084, -12.708, 12.359], [0.837, -9.912, 12.352], [0.846, -4.264, 12.344], [2.531, -5.634, 12.553], [2.525, -11.272, 12.565], [7.388, -8.456, 12.548], [7.397, -14.081, 12.555], [3.384, -9.793, 13.685], [3.396, -4.147, 13.686], [1.577, -7.015, 13.702], [1.584, -1.376, 13.693], [5.037, -8.407, 13.613], [5.046, -14.046, 13.599], [6.524, -6.972, 13.689], [6.532, -12.619, 13.69], [9.835, -11.203, 13.633], [9.818, -16.83, 13.623], [0.11, -2.767, 13.637], [0.094, -8.387, 13.618], [4.884, -5.592, 13.602], [4.877, -11.235, 13.616], [8.351, -9.825, 13.691], [8.35, -15.44, 13.695], [8.982, -12.399, 16.225], [10.356, -16.428, 16.39], [14.556, -17.152, 16.446], [11.55, -20.569, 16.194], [15.965, -21.223, 16.155], [13.425, -24.428, 16.178], [7.6, -19.641, 16.388], [16.521, -18.842, 17.909], [7.923, -17.154, 18.017], [12.172, -18.182, 17.977], [9.392, -21.289, 18.158], [13.647, -21.987, 17.886], [10.985, -13.898, 17.87], [15.125, -25.935, 18.163], [7.124, -10.772, 21.027], [8.54, -14.794, 21.027], [12.788, -15.598, 21.027], [9.956, -18.815, 21.027], [14.204, -19.619, 21.027], [11.372, -22.836, 21.027], [15.621, -23.64, 21.027], [9.012, -12.381, 22.64], [10.428, -16.402, 22.64], [14.676, -17.206, 22.64], [11.844, -20.423, 22.64], [16.093, -21.228, 22.64], [13.26, -24.445, 22.64], [7.596, -19.619, 22.64], [16.565, -18.815, 25.038], [8.068, -17.206, 25.038], [12.316, -18.011, 25.038], [9.484, -21.228, 25.038], [13.732, -22.032, 25.038], [10.9, -13.989, 25.038], [15.149, -26.053, 25.038], [7.124, -10.772, 26.651], [8.54, -14.794, 26.651], [12.788, -15.598, 26.651], [9.956, -18.815, 26.651], [14.204, -19.619, 26.651], [11.372, -22.836, 26.651], [15.621, -23.64, 26.651]]}, "structure_relaxed_by_DFT": {"cell_angstrom": [[0.0, -11.26, 0.0], [9.913, -5.63, 0.0], [0.0, 0.0, 32.151]], "elements": ["Mo", "Mo", "Mo", "Mo", "N", "N", "N", "N", "N", "N", "N", "N", "Mo", "Mo", "Mo", "Mo", "Mo", "Mo", "N", "N", "N", "N", "N", "N", "Mo", "Mo", "Mo", "Mo", "N", "N", "Mo", "Mo", "Mo", "Mo", "Mo", "Mo", "N", "N", "N", "N", "N", "N", "N", "N", "Mo", "Mo", "Mo", "Mo", "N", "N", "N", "N", "N", "N", "Mo", "Mo", "Mo", "Mo", "Mo", "Mo", "Mo", "Mo", "N", "N", "Mo", "Mo", "Mo", "Mo", "N", "N", "N", "N", "N", "N", "N", "N", "Mo", "Mo", "Mo", "Mo", "N", "N", "N", "N", "Mo", "Mo", "N", "N", "Mo", "Mo", "Mo", "Mo", "Mo", "Mo", "N", "N", "Bi", "Bi", "Bi", "Bi", "Bi", "Bi", "Bi", "Bi", "Bi", "Bi", "Bi", "Bi", "Bi", "Bi", "Bi", "Bi", "Bi", "Bi", "Bi", "Bi", "Bi", "Bi", "Bi", "Bi", "Bi", "Bi", "Bi", "Bi", "Bi", "Bi", "Bi", "Bi", "Bi", "Bi", "Bi", "Bi", "Bi", "Bi", "Bi", "Bi", "Bi", "Bi"], "positions_angstrom": [[2.439, -8.408, 6.731], [2.439, -2.779, 6.731], [7.474, -5.592, 6.731], [7.474, -11.222, 6.731], [5.965, -9.908, 6.703], [5.965, -4.278, 6.703], [3.948, -7.094, 6.704], [3.948, -12.724, 6.704], [7.589, -6.967, 5.5], [7.589, -12.597, 5.5], [2.324, -9.783, 5.5], [2.324, -4.153, 5.5], [2.497, -5.601, 6.699], [2.497, -11.231, 6.699], [7.417, -8.415, 6.699], [7.417, -14.045, 6.699], [5.124, -8.526, 7.994], [5.124, -14.155, 7.994], [3.274, -9.75, 8.051], [3.274, -4.12, 8.051], [6.64, -6.935, 8.051], [6.64, -12.564, 8.051], [0.992, -7.015, 6.776], [0.992, -1.385, 6.776], [0.04, -5.629, 8.04], [0.04, -11.259, 8.04], [9.874, -8.443, 8.04], [9.874, -14.073, 8.04], [8.922, -9.83, 6.777], [8.922, -15.46, 6.777], [4.79, -5.71, 7.994], [4.79, -11.34, 7.994], [7.367, -8.454, 9.38], [7.367, -14.084, 9.38], [2.546, -5.639, 9.38], [2.546, -11.269, 9.38], [0.826, -9.899, 9.497], [0.826, -4.269, 9.497], [9.088, -7.084, 9.497], [9.088, -12.714, 9.497], [4.131, -7.084, 9.498], [4.131, -12.714, 9.498], [5.782, -9.899, 9.498], [5.782, -4.269, 9.498], [7.503, -5.639, 9.615], [7.503, -11.269, 9.615], [2.41, -8.454, 9.615], [2.41, -2.824, 9.615], [8.267, -9.737, 10.885], [8.252, -15.354, 10.899], [1.659, -6.917, 10.901], [1.656, -1.279, 10.89], [6.612, -7.072, 10.885], [6.616, -12.709, 10.892], [0.097, -8.419, 10.89], [0.101, -2.787, 10.888], [4.918, -11.236, 10.889], [4.92, -5.604, 10.923], [4.997, -8.42, 10.927], [4.99, -14.049, 10.934], [9.815, -5.604, 10.862], [9.817, -11.234, 10.877], [3.298, -9.898, 10.891], [3.301, -4.261, 10.906], [2.415, -8.432, 12.336], [2.419, -2.795, 12.298], [7.494, -5.608, 12.332], [7.509, -11.239, 12.34], [5.83, -9.909, 12.328], [5.819, -4.262, 12.336], [4.086, -7.085, 12.34], [4.094, -12.708, 12.332], [9.071, -7.09, 12.324], [9.085, -12.731, 12.341], [0.834, -9.928, 12.35], [0.841, -4.272, 12.321], [2.526, -5.621, 12.503], [2.529, -11.258, 12.52], [7.394, -8.439, 12.446], [7.382, -14.065, 12.505], [3.411, -9.756, 13.633], [3.392, -4.137, 13.658], [1.58, -6.997, 13.694], [1.552, -1.319, 13.633], [5.107, -8.394, 13.591], [5.065, -14.026, 13.588], [6.524, -6.948, 13.619], [6.514, -12.588, 13.632], [9.824, -11.187, 13.59], [9.754, -16.826, 13.599], [0.126, -2.733, 13.62], [0.109, -8.391, 13.584], [4.838, -5.6, 13.605], [4.835, -11.2, 13.594], [8.369, -9.791, 13.635], [8.318, -15.409, 13.686], [8.948, -12.331, 16.157], [10.35, -16.296, 16.349], [14.547, -17.07, 16.417], [11.547, -20.496, 16.009], [15.998, -21.152, 16.047], [13.31, -24.316, 15.914], [7.666, -19.566, 16.033], [16.502, -18.775, 17.866], [7.905, -17.202, 17.894], [12.149, -18.133, 17.89], [9.364, -21.139, 17.997], [13.626, -21.946, 17.736], [10.915, -13.806, 17.892], [15.113, -25.748, 17.925], [7.048, -10.681, 20.532], [8.464, -14.702, 20.532], [12.712, -15.506, 20.532], [9.88, -18.724, 20.532], [14.129, -19.528, 20.532], [11.296, -22.745, 20.532], [15.545, -23.549, 20.532], [8.936, -12.289, 22.145], [10.352, -16.311, 22.145], [14.601, -17.115, 22.145], [11.768, -20.332, 22.145], [16.017, -21.136, 22.145], [13.185, -24.353, 22.145], [7.52, -19.528, 22.145], [16.489, -18.724, 24.543], [7.992, -17.115, 24.543], [12.24, -17.919, 24.543], [9.408, -21.136, 24.543], [13.657, -21.941, 24.543], [10.824, -13.898, 24.543], [15.073, -25.962, 24.543], [7.048, -10.681, 26.156], [8.464, -14.702, 26.156], [12.712, -15.506, 26.156], [9.88, -18.724, 26.156], [14.129, -19.528, 26.156], [11.296, -22.745, 26.156], [15.545, -23.549, 26.156]]}, "work_of_adhesion_is_capped": "The calculated work to part is larger than the metal's own work of cohesion, so the work of adhesion is the latter. The work to part is the interface's, and a margin of under about 0.1 J/m² doesn't settle which would break first.", "notes_on_the_results": {"warnings": ["To fit the cell, the film's area is reduced by over 5%. The metal's surface energy is that strained film's. The comparison with measurements used unstrained ones, so it doesn't test this one.", "The work to part, the contact angle and any cap on the work of adhesion are the strained film's too. A thick film or a drop would shed the strain, and its values would need a less strained cell."]}, "run_times": ["search of a film's placings with PET-MAD (138 atoms): 126 s on 16 vCPUs (AMD EPYC).", "r²SCAN+rVV10 relaxation of a slab, 5 runs (42 to 138 atoms): 54 to 625 s each on 16 vCPUs (AMD EPYC).", "r²SCAN+rVV10 relaxation of a metal's crystal and slab, 4 runs (2 to 8 atoms): 14 to 69 s each on 16 vCPUs (AMD EPYC, Intel Xeon)."]}